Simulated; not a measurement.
{"formula": "RbSn2(PO4)3", "space_group": "R-3", "property": "point defect", "of": {"defect": "interstitial Rb"}, "method": {"name": "r²SCAN supercell at one k-point, searched from several starting structures in PBEsol, relaxed in VASP, given its energies by single points in our DFT code, corrected for its size, and set against HSE06's band edges", "program": "VASP 6.6.1 for the supercells' structures, with our DFT code for their energies, our DFT code for the band edges and the permittivity, and pydefect 0.10.1 for the correction", "known_error": "This sort of defect wasn't checked systematically, but donors' levels deeper than 0.1 eV were 0.4 eV from measured ones on average, and anion vacancies' 0.6 eV; formation energies were 0.5 eV off for Schottky and Frenkel pairs, nearly all in halides, and a like calculation of neutral oxygen vacancies was 0.8 eV off. All those tests but the oxygen vacancies' had VASP's energies for the supercells, and not our DFT code's. The cells weren't relaxed again in our DFT code, which would usually change the energies only slightly."}, "notes": ["Charges from +1 to −1 were calculated, in a supercell of 108 atoms whose images lie 9.4 Å apart. There, at one mean-value k-point, away from Γ, VASP relaxed eight defect structures with PBEsol, and then, with r²SCAN, the best at each charge that the defect held. A relaxation stops, often at its first step in the second functional, once it is predicted to gain under 4 meV more in the first or 8 meV in the second, and that gain is counted. One that runs out of steps may have up to 50 meV left. The size correction (after Kumagai and Oba) uses a static permittivity of 6.7.", "Only its likeliest places were calculated, so a lower one may have been missed. Only the nearest neighbours are listed, so longer bonds may be left out. HSE06 often makes so wide a gap too narrow, by a few tenths of an eV or, in the widest, by over 2 eV, so levels may lie further from one edge or both than is given, and one just inside the true gap may be missed. The edges' error also passes into the formation energies of charged states, and of those with a shallow or localised carrier.", "The remaining notes are on the crystal's structure and ground state.", "The gap in r²SCAN is typically 20 to 30% too narrow, by our tests."], "caution": "Some of these results are doubtful; see the notes after them.", "values": {"host_band_gap_eV": 5.7, "stable_charges": null, "transition_levels": [{"charges": "+1/0", "above_valence_band_eV": null, "below_conduction_band_eV": null}], "formation_energy_with_fermi_level_at_valence_band_top_eV": {"+1": -1.19, "0": null}, "formation_energy_with_fermi_level_in_mid_gap_eV": 1.66, "growth_for_these_energies": {"favours_the_defect": "most", "chemical_potentials_from_elements_at_0_K_eV": {"Rb": -2.38}, "in_equilibrium_with": ["solid RbSn₄(PO₄)₃ (structure by analogy)", "solid Rb₂Sn(PO₄)₂ from OQMD"]}, "opposite_growth": {"chemical_potentials_from_elements_at_0_K_eV": {"Rb": -4.25}, "in_equilibrium_with": ["O₂ gas at 1000 K and 1 bar", "solid SnP₂O₇ from the Materials Project", "solid SnO₂ from the Materials Project"], "adds_to_formation_energy_eV": 1.88}, "unpaired_electrons": {"+1": 0, "0": 1}}, "structure": {"cell": {"a": 8.332, "c": 24.115}, "sites": [["Rb", "3a", 0, 0, 0], ["Rb", "3b", 0, 0, 0.5], ["Sn", "6c", 0, 0, 0.1493], ["Sn", "6c", 0, 0, 0.3443], ["P", "18f", 0.0017, 0.2894, 0.2505], ["O", "18f", 0.0299, 0.8265, 0.0955], ["O", "18f", 0.0392, 0.2174, 0.1965], ["O", "18f", 0.0743, 0.8557, 0.3964], ["O", "18f", 0.0896, 0.8593, 0.7042]], "relaxed_in": "r²SCAN", "starting_structure": "a measured one from the Crystallography Open Database"}, "ground_state": {"method": "r²SCAN", "program": "our DFT code", "energy_above_hull_meV_per_atom": 0, "magnetic_order": "none"}, "notes_on_the_results": {"notes": ["Aligned by the mean electrostatic potential, HSE06's valence-band top lies 0.86 eV below r²SCAN's, and its conduction-band bottom 0.28 eV above r²SCAN's, whose gap is 4.56 eV with the supercell's settings. These values leave out spin–orbit coupling, which hardly changes the ground state's gap. Unless it is said below, a deep level stays put while those edges move, so its depth changes by that edge's shift.", "The formation energies and levels are from single points in our DFT code with r²SCAN, at the same k-point, on the structures that VASP relaxed: the perfect cell's and the defect's at charges of +1, 0 and −1, and also as the trapped electron distorts it. The elements' energies are our DFT code's too, as the chemical potentials are. The structures, the spins, the orbitals that decide which states count and the relaxation that follows a capture are VASP's. So are r²SCAN's own gap and band edges above.", "At a charge of +1, it has 7 O at 2.51 to 3.03 Å and 1 P at 3.01 Å, and one Rb atom has moved 0.8 Å away from it. At a charge of −1, it has 9 O at 2.61 to 3.01 Å, 1 P at 3.03 Å and 1 Sn at 3.14 Å, and 5 O atoms have moved 0.7 to 1.0 Å off their sites. At a charge of 0 the defect has the localised electron. 47% of its orbital is on one Sn, with 29% in all on four O nearby. The Sn's 6 bonds to O, of 1.99 to 2.07 Å, lengthen by between 0.05 and 0.44 Å.", "From its element at 0 K, whatever else that would form, it costs 2.38 eV less.", "The following capture's numbers are only for information, and aren't settled, since the energy of one of its two charges isn't. At a charge of 0 the defect can capture a hole from the valence-band top, which frees 4.23 eV. The atoms then move, by 10.8 amu^½ Å in mass-weighted distance, and give 1.84 eV to phonons, so the emission peaks at 2.40 eV. Of that relaxation, 0.33 eV is the correction for the cell's size, mostly for the ions' polarisation beyond it. The motion and its forces are only those within the cell. By the forces that set off that motion, the phonons' mean energy is 70 meV, and so the Huang–Rhys factor is 26. That makes the band 0.84 eV wide at half its height in the cold, and 0.90 eV at 300 K. The two states' parabolas cross 0.78 eV up, which is the classical barrier to capture without light. Any error in HSE06's gap passes into these energies.", "At a charge of −1 the defect has more electrons than its kind usually holds. The extra electrons may be trapped on the host's atoms beside it, and no run shows whether they would be lower if trapped far away.", "At a charge of 0 the electron is loosely trapped. In our tests such ones came out up to 1.1 eV deeper than in HSE06, so that charge's energy and levels aren't settled. A charge more negative than 0 would be unusual for this defect, and isn't counted. Whether a charge more negative than 0 is stable isn't known, since that turns on an energy that this method can't give.", "These numbers aren't settled, and are only for information. The charges that came out stable are +1, 0 and −1. With the Fermi level at the valence-band top, the formation energy came out at 3.04 eV at a charge of 0 and 8.29 eV at −1. A localised carrier's energy is from an orbital of the distorted cell without it, and moves with its band edge from r²SCAN to HSE06. Counted from the valence-band top, the runs put the level (+1/0) at 4.23 eV and the level (0/−1) at 5.25 eV.", "O₂ is taken as no richer than at 1000 K and 1 bar, and all else is at 0 K. With the Fermi level less than 1.19 eV above the valence-band top its energy is below zero, so it would form until it had pushed the Fermi level back."]}, "run_times": {"this_property": ["Our DFT code, r²SCAN single point (36 atoms, 25 k-points): 11 s on 4 vCPUs (AMD EPYC).", "Our DFT code, HSE06 single point (36 atoms, 16 k-points): 59 s on 16 vCPUs (AMD EPYC).", "Our DFT code, r²SCAN single point with band energies (36 atoms, 50 k-points, bands at 4 k-points): 9 s on 16 vCPUs (AMD EPYC).", "Our DFT code, r²SCAN DFPT Γ-point phonons, permittivity and Born charges with their ground state (36 atoms, 25 k-points, further k-points of its own for the field's response): 83 s on 16 vCPUs (AMD EPYC).", "pydefect, finite-size charge corrections, 17 runs: 2 to 6 s each on 4 vCPUs, summing to 61 s.", "Our DFT code, r²SCAN single point, 5 runs (1 k-point): from 27 s to 2.1 min (both of those: 109 atoms, charged cell) on 4 vCPUs (Intel Xeon), summing to 6.0 min.", "Our DFT code, r²SCAN single point with band energies (36 atoms, 50 k-points, bands at 13 k-points): 83 s on 4 vCPUs (Intel Xeon).", "Its runs, timed or not, include those on the perfect crystal, and any on an element, but not those behind its hull of competing phases."]}}